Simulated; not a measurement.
{"formula": "Mg2Al2S5", "space_group": "P-3m1", "property": "point defect", "of": {"defect": "Al on Mg's site"}, "method": {"name": "r²SCAN+rVV10 supercell at one k-point, searched from several starting structures in PBEsol, corrected for its size, and set against HSE06's band edges", "program": "VASP 6.6.1, with our DFT code for the band edges and the permittivity, and pydefect 0.10.1 for the correction"}, "notes": ["Charges from +1 to −1 were calculated, in a supercell of 63 atoms whose images lie 9.7 Å apart. There, at one mean-value k-point, away from Γ, VASP relaxed eleven defect structures with PBEsol, and then, with r²SCAN+rVV10, the best at each charge that the defect held. A relaxation stops, often at its first step in the second functional, once it is predicted to gain under 4 meV more in the first or 8 meV in the second, and that gain is counted. One that runs out of steps may have up to 50 meV left. The size correction (after Kumagai and Oba) uses a static permittivity of 6.6 to 9.6 by axis.", "The remaining notes are on the crystal's structure and ground state.", "The gap in r²SCAN+rVV10 is typically 20 to 30% too narrow, by our tests."], "caution": "Some of these results are doubtful; see the notes after them.", "structure": {"cell": {"a": 3.683, "c": 15.205}, "sites": [["Mg", "2d", "1/3", "2/3", 0.0992], ["Al", "2d", "1/3", "2/3", 0.6692], ["S", "1a", 0, 0, 0], ["S", "2d", "1/3", "2/3", 0.3934], ["S", "2d", "1/3", "2/3", 0.811]], "relaxed_in": "r²SCAN+rVV10", "starting_structure": "a calculated one, made by putting other elements into a structure from the Materials Project or the Crystallography Open Database and relaxing it with the learned potential PET-OMat"}, "values": {"host_band_gap_eV": 2.94, "stable_charges": null, "transition_levels": [{"charges": "+1/0", "above_valence_band_eV": null, "below_conduction_band_eV": null}], "formation_energy_with_fermi_level_at_valence_band_top_eV": {"+1": -2.04, "0": null}, "formation_energy_with_fermi_level_in_mid_gap_eV": -0.57, "growth_for_these_energies": {"favours_the_defect": "most", "chemical_potentials_from_elements_at_0_K_eV": {"Al": 0.0, "Mg": -1.23}, "in_equilibrium_with": ["the phases into which the crystal would decompose, in its place", "elemental Al", "solid MgS from the Materials Project", "solid MgAl₂S₄ from the Materials Project"]}, "opposite_growth": {"chemical_potentials_from_elements_at_0_K_eV": {"Al": -3.25, "Mg": -3.4}, "in_equilibrium_with": ["the phases into which the crystal would decompose, in its place", "elemental S", "solid MgS from the Materials Project", "solid MgAl₂S₄ from the Materials Project"], "adds_to_formation_energy_eV": 1.08}}, "ground_state": {"method": "r²SCAN+rVV10", "program": "our DFT code", "energy_above_hull_meV_per_atom": 29, "magnetic_order": "none"}, "notes_on_the_results": {"notes": ["Aligned by the mean electrostatic potential, HSE06's valence-band top lies 0.41 eV below r²SCAN+rVV10's, and its conduction-band bottom 0.09 eV above r²SCAN+rVV10's, whose gap is 2.44 eV with the supercell's settings. Unless it is said below, a deep level stays put while those edges move, so its depth changes by that edge's shift.", "The level (+1/0) isn't settled: at a charge of 0, the search for a trapped electron found only one that has at most a quarter of its orbital on any one atom, and whose depth this method can't give. Such a carrier can still be a small polaron that one atom shares with its neighbours. By r²SCAN or r²SCAN+rVV10, with the self-interaction taken out, most that we examined had over two thirds of their orbital on seven atoms. Whatever that state's energy, the charges +1 and −1 cross 2.62 eV above the valence-band top and 0.32 eV below the conduction-band bottom, so the donor level is at least that deep.", "At a charge of +1, it has 6 S at 2.42 to 2.46 Å, where Mg had 6 S at 2.53 to 2.61 Å. At a charge of −1, it has 6 S at 2.37 to 2.54 Å, where Mg had 6 S at 2.53 to 2.61 Å.", "These energies put the crystal 29 meV per atom above its competing phases of other formulas, which is within the functional's error, so it is taken as level with them, which narrows the chemical potentials' range or fixes them.", "At a charge of −1 the extra electrons spread widely from each of the search's usual starting structures that settled in PBEsol, whose conduction band lies too low. So four distorted starting structures were relaxed again at a k-point where that band lies 0.18 eV higher. The lowest structure that kept those electrons localised was relaxed in r²SCAN+rVV10 at the usual k-point, and kept them there too.", "These further numbers aren't settled. A state at a charge of 0 isn't counted, since a carrier might trap itself more deeply. If it is counted, then by r²SCAN+rVV10's own states, at +1, 0 and −1, the metastable (+1/0) lies 0.10 eV below the conduction-band bottom. At a charge of 0 the search for a trapped electron found one that is bound by 0.43 eV, but only 16% of it lies on its leading atom. The distortion that traps the electron costs 1.18 eV, so that its light would peak at 1.32 eV.", "Whether a charge more negative than 0 is stable isn't known, since that turns on an energy that this method can't give.", "These numbers aren't settled, and are only for information. The charges that came out stable are +1 and −1. With the Fermi level at the valence-band top, the formation energy came out at 0.82 eV or less at a charge of 0 and 3.20 eV at −1. A bound isn't a run's energy, but that of the next charge with a weakly bound carrier added. Counted from the valence-band top, the runs put the level (+1/−1) at 2.62 eV.", "With the Fermi level less than 2.04 eV above the valence-band top its energy is below zero, so it would form until it had pushed the Fermi level back.", "Only the nearest neighbours are listed, so longer bonds may be left out. HSE06 often makes so wide a gap too narrow, by a few tenths of an eV or, in the widest, by over 2 eV, so levels may lie further from one edge or both than is given, and one just inside the true gap may be missed. The edges' error also passes into the formation energies of charged states, and of those with a shallow or localised carrier."], "on_the_method": {"known_error": "This sort of defect wasn't checked systematically, but donors' levels deeper than 0.1 eV were 0.4 eV from measured ones on average, and anion vacancies' 0.6 eV; formation energies were 0.5 eV off for Schottky and Frenkel pairs, nearly all in halides, and a like calculation of neutral oxygen vacancies was 0.8 eV off."}}, "run_times": {"this_property": ["Our DFT code, r²SCAN single point, 2 runs (9 atoms): 6 s (300 k-points) and 8 s (72 k-points) on 4 vCPUs (AMD EPYC).", "Our DFT code, r²SCAN single point with band energies, 2 runs (9 atoms, 72 k-points): 7 s (bands at 26 k-points) and 11 s (bands at 74 k-points) on 4 vCPUs (AMD EPYC).", "Our DFT code, HSE06 single point with band energies (9 atoms, 72 k-points, bands at 1 k-point): 22 s on 16 vCPUs (AMD EPYC).", "Our DFT code, r²SCAN single point with band energies (9 atoms, 144 k-points, bands at 4 k-points): 6 s on 4 vCPUs (Intel Xeon 6975P-C).", "Our DFT code, r²SCAN DFPT Γ-point phonons, permittivity and Born charges with their ground state (9 atoms, 144 k-points, further k-points of its own for the field's response): 74 s on 4 vCPUs (Intel Xeon 6975P-C).", "pydefect, finite-size charge corrections, 15 runs: 2 to 4 s each on 4 vCPUs, summing to 36 s.", "Its runs, timed or not, include those on the perfect crystal, and any on an element, but not those behind its hull of competing phases."]}}